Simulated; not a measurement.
{"formula": "C8H10Br2", "space_group": "C2/c", "property": "effective masses", "method": {"name": "r²SCAN+rVV10 without spin–orbit coupling or phonons, as the bare bands' conductivity masses, averaged over each edge's carriers at 300 K", "program": "The DFT code and BoltzTraP2 26.3.1"}, "notes": ["A carrier's mass is the harmonic mean over directions.", "The distance to the next band is the least at one k-point, among the states within 0.1 eV of the edge.", "Coordinates of k are in the reciprocal axes of the conventional cell.", "The remaining notes are on the crystal's structure and ground state.", "In a crystal of molecules, the gap in r²SCAN+rVV10 was typically 35 to 45% narrower than by G₀W₀ in our tests."], "caution": "Some of these results are doubtful; see the notes after them.", "values": {"electron_mass_mₑ": 2.4, "electron_masses_by_direction_mₑ": {"at 6° from a": 1.5, "at 6° from the normal to the ab plane": 2.4, "along b": 5.2}, "electron_density_of_states_mass_mₑ": 5.5, "effective_density_of_conduction_states_at_300_K_per_cm3": 3.2e+20, "conduction_bottom_at": "near k = (0.7, 0.39, −0.7)", "distance_to_the_next_conduction_band_eV": 0.01, "hole_mass_mₑ": 4.8, "hole_masses_by_direction_mₑ": {"along b": 2.1, "at 7° from c": 12, "at 7° from the normal to the bc plane": 17}, "hole_density_of_states_mass_mₑ": 6.6, "effective_density_of_valence_states_at_300_K_per_cm3": 4.2e+20, "valence_top_at": "near k = (0.03, 0.54, −0.01)", "distance_to_the_next_valence_band_eV": 0.0}, "structure": {"cell": {"a": 18.953, "b": 4.45, "c": 12.463, "beta": 128.63}, "sites": [["C", "8f", 0.0093, 0.1944, 0.1233], ["C", "8f", 0.0661, -0.0004, 0.9061], ["C", "8f", 0.088, 0.2562, 0.2444], ["C", "8f", 0.1289, 0.163, 0.3873], ["H", "8f", 0.0041, 0.2942, 0.4671], ["H", "8f", 0.0413, 0.2086, 0.8479], ["H", "8f", 0.1078, 0.0641, 1.0144], ["H", "8f", 0.1566, 0.3626, 0.4534], ["H", "8f", 0.1872, 0.0188, 0.4257], ["Br", "8f", 0.1713, 0.5057, 0.2428]], "relaxed_in": "r²SCAN+rVV10", "starting_structure": "a measured one from the Crystallography Open Database"}, "ground_state": {"method": "r²SCAN+rVV10", "program": "dft", "energy_above_hull_meV_per_atom": 158, "magnetic_order": "none"}, "notes_on_the_results": {"notes": ["The remaining notes are on the crystal's structure and ground state.", "Its volume ends 8% smaller than in the measured structure from which it began. The calculation leaves out thermal and zero-point expansion."], "on_the_method": {"known_error": "We have no test on crystals of molecules or on bands as narrow as its holes', whose masses depend strongly on the functional, and whose real carriers often hop as small polarons."}}, "run_times": {"this_property": ["r²SCAN+rVV10 single point with band energies, 7 runs (40 atoms, 24 k-points): from 6 s (bands at 40 k-points) to 21 s (bands at 320 k-points) on 16 vCPUs, summing to 1.7 min.", "BoltzTraP2, band interpolation and Boltzmann transport (40 atoms, 8 bands, 663 irreducible k-points): 33 s on 4 vCPUs (AMD EPYC).", "Together these used 30 vCPU-minutes."]}}